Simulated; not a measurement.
{"series": "Knocking F, kicked with any ligands of its own, off Si(100)-(2×1), with one OH and one H on each dimer, and every OH on the same side of the row, along the normal, after a modification (OH replaced by F)", "what_changes": "the coverage, and with it the site", "about": "These values are gathered from the members' own records, and the series may have further members that aren't given here. A pair of members is compared in the methods that have both. The methods disagree on it if two put it in opposite orders, each by more than any stated margin, and it's otherwise too close to tell if one is within that margin. Signs are counted likewise. A percentage is null where the mean size is within the margin. Agreement between methods doesn't show that they're right.", "quantities": [{"quantity": "the least kick that takes it off, in eV", "methods_and_checks": ["Molecular dynamics in r²SCAN in VASP, on few k-points, with each threshold found to within 3%. Where surfaces are compared, each has one site, chosen for its few bonds to the host, and beside a foreign atom if any is. It needn't be the easiest site. A group's atoms all get the same velocity, and the threshold for a recoil of just one of them could be quite different. A sample was searched again in other functionals. Three thresholds in r²SCAN were checked against electron-beam damage. A threshold's largest part is the energy to free an atom, which was checked by 24 elements' cohesive energies, without zero-point or spin–orbit terms. In r²SCAN those are a mean of 0.36 eV (6%) off, and the differences between elements 0.51 eV (25%), of which 94% have the right sign. The three thresholds meet the marks that were set beforehand, but those differences miss theirs, of 20%, so a comparison between elemental solids is rough."], "members": [{"member": "1 in the cell, or 0.8 per nm²: F from atom 82, with 1 bond to Si", "r²SCAN": 6.62}, {"member": "2 in the cell, or 1.7 per nm²: F from atom 80, with 1 bond to Si", "r²SCAN": 6.72}, {"member": "3 in the cell, or 2.5 per nm²: F from atom 80, with 1 bond to Si", "r²SCAN": 6.7}, {"member": "4 in the cell, or 3.4 per nm²: F from atom 79, with 1 bond to Si", "r²SCAN": 6.7}]}, {"quantity": "the frozen removal energy, in eV", "methods_and_checks": ["In VASP, on few k-points. The energy to take the kicked atoms far away with every atom frozen, theirs and the slab's, as single points on the r²SCAN structure. The slab and the free atoms are each neutral, and each the lowest that a few starting spins led to. The other methods start from r²SCAN's electronic states, and only rVV10 has long-range dispersion. Nothing relaxes, so it's more than a desorption energy. It can't be measured."], "members": [{"member": "1 in the cell, or 0.8 per nm²: F from atom 82, with 1 bond to Si", "r²SCAN": 5.84, "r²SCAN+rVV10": 5.87, "PBEsol": 6.21, "RPBE": 5.62, "HSE06": 5.73}, {"member": "2 in the cell, or 1.7 per nm²: F from atom 80, with 1 bond to Si", "r²SCAN": 5.79, "r²SCAN+rVV10": 5.83, "PBEsol": 6.16, "RPBE": 5.57, "HSE06": 5.69}, {"member": "3 in the cell, or 2.5 per nm²: F from atom 80, with 1 bond to Si", "r²SCAN": 5.79, "r²SCAN+rVV10": 5.82, "PBEsol": 6.15, "RPBE": 5.57, "HSE06": 5.68}, {"member": "4 in the cell, or 3.4 per nm²: F from atom 79, with 1 bond to Si", "r²SCAN": 5.8, "r²SCAN+rVV10": 5.84, "PBEsol": 6.17, "RPBE": 5.58, "HSE06": 5.7}], "agreement": {"margin": 0.1, "all methods": {"on_each_member's_sign": {"agree": 4, "disagree": 0}, "on_each_pair's_order": {"agree": 0, "disagree": 0, "too_close_to_tell": 6}}, "r²SCAN+rVV10 against r²SCAN": {"on_each_member's_sign": {"agree": 4, "disagree": 0}, "on_each_pair's_order": {"agree": 0, "disagree": 0, "too_close_to_tell": 6}, "mean_difference": 0.035, "mean_absolute_difference_as_percent_of_the_mean_size": 0.6, "mean_absolute_difference_in_changes_between_members_as_percent_of_their_mean_size": null}, "PBEsol against r²SCAN": {"on_each_member's_sign": {"agree": 4, "disagree": 0}, "on_each_pair's_order": {"agree": 0, "disagree": 0, "too_close_to_tell": 6}, "mean_difference": 0.368, "mean_absolute_difference_as_percent_of_the_mean_size": 6.3, "mean_absolute_difference_in_changes_between_members_as_percent_of_their_mean_size": null}, "RPBE against r²SCAN": {"on_each_member's_sign": {"agree": 4, "disagree": 0}, "on_each_pair's_order": {"agree": 0, "disagree": 0, "too_close_to_tell": 6}, "mean_difference": -0.22, "mean_absolute_difference_as_percent_of_the_mean_size": 3.8, "mean_absolute_difference_in_changes_between_members_as_percent_of_their_mean_size": null}, "HSE06 against r²SCAN": {"on_each_member's_sign": {"agree": 4, "disagree": 0}, "on_each_pair's_order": {"agree": 0, "disagree": 0, "too_close_to_tell": 6}, "mean_difference": -0.105, "mean_absolute_difference_as_percent_of_the_mean_size": 1.8, "mean_absolute_difference_in_changes_between_members_as_percent_of_their_mean_size": null}}}]}